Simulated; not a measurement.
{"formula": "Rb3VO2S2", "space_group": "Fmm2", "property": "refractive index and optical absorption", "method": {"name": "r²SCAN+rVV10 by independent particles, moved to HSE06's gap, without excitons, local fields, phonons or spin–orbit coupling", "program": "dft", "known_error": "In our tests on 54 crystals with direct gaps over 1.2 eV, it missed the refractive index measured below the gap by 3% on average, while Abbe numbers were about a quarter too high, and absorption near the edge was often only half the measured."}, "notes": ["The onsets share the error of HSE06's gap. In our tests on 25 oxides of early transition metals to which it gave 2 to 4 eV, HSE06 missed the measured gap, mostly an edge of absorption, by 0.4 eV on average, and was usually too wide.", "Coordinates of k are in the reciprocal axes of the conventional cell.", "The remaining notes are on the crystal's structure and ground state.", "In our tests on thirteen oxides of pentavalent V, the gap in r²SCAN was from 13% narrower than the measured one to 30% wider, and more often wider."], "caution": "The crystal's structure or ground state is in some doubt; see the notes after the results.", "values": {"refractive_index_at_long_wavelengths": 1.9, "electronic_permittivity": 3.59, "refractive_index_at_589_nm": 1.98, "refractive_index_at_589_nm_by_polarisation": {"along a": 1.87, "along b": 2.1, "along c": 1.95}, "birefringence_at_long_wavelengths": 0.15, "birefringence_at_589_nm": 0.23, "abbe_number": 13, "onset_of_direct_absorption_at_1_per_μm_eV": 3.32, "onset_above_band_gap_eV": 0.06, "onset_of_direct_absorption_at_10_per_μm_eV": 3.46, "direct_absorption_at_589_nm_per_μm": 0, "efficiency_of_an_ideal_solar_cell_0.5_μm_thick_by_direct_absorption_percent": 2.1}, "structure": {"cell": {"a": 10.215, "b": 10.361, "c": 7.884}, "sites": [["Rb", "4a", 0, 0, 0], ["Rb", "8b", 0.25, 0.25, 0.1566], ["V", "4a", 0, 0, 0.5528], ["O", "8d", 0.1322, 0, 0.6765], ["S", "8c", 0, 0.1769, 0.3953]], "relaxed_in": "r²SCAN+rVV10", "starting_structure": "a calculated one, made by putting other elements into a structure from the Materials Project or the Crystallography Open Database and relaxing it with the learned potential PET-OMat"}, "ground_state": {"method": "r²SCAN+rVV10", "program": "dft", "energy_above_hull_meV_per_atom": 35, "magnetic_order": "none"}, "notes_on_the_results": {"notes": ["Every transition is moved up by 0.77 eV, which makes the least direct gap 3.32 eV, as in HSE06. The band gap in HSE06 is 3.26 eV, and without phonons nothing is absorbed between the two.", "The transition across r²SCAN+rVV10's least direct gap, at the zone-boundary point k = (0, 0, 1), is weak: its Kane energy 2|p|²/m is 0.93 eV, as a mean over polarisations (0.00 along a, 2.8 along b and 0.00 along c). The first transition at that point whose mean Kane energy is 1 eV or more lies 2.88 eV higher.", "Some polarisation reaches 1 per μm at 3.32 eV, and at 3.88 eV all of them do, a spread of 0.56 eV. By axis, it is first reached at 3.88 eV along a, 3.32 eV along b and 3.59 eV along c.", "Up to 10 eV, the mean ε₂, smoothed by 0.1 eV, has 7 peaks, of which the lowest in energy and the most prominent are 2.3 at 4.4 eV, 3.7 at 5.9 eV, 4.1 at 6.4 eV and 3.9 at 8.1 eV.", "The remaining notes are on the crystal's structure and ground state.", "The crystal's relaxation moved far from the starting structure."]}, "run_times": {"this_property": ["HSE06 single point with band energies (8 atoms, 4×4×4 k-mesh, bands at 1 k-point): 17 s on 16 vCPUs (Intel Xeon).", "r²SCAN+rVV10 single point with independent-particle optics (8 atoms, 105 k-points, 76 bands, k·p interpolation between the k-points): 25 s on 4 vCPUs (AMD EPYC).", "r²SCAN+rVV10 single point with independent-particle optics (8 atoms, 105 k-points, 1 k-point for the optics, 22 empty bands): 31 s on 4 vCPUs (Intel Xeon).", "Together these used 8.3 vCPU-minutes."]}}